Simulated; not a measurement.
{"formula": "Sr2ScPt3As4", "space_group": "P-4m2", "property": "plasma frequency and Fermi velocity", "method": {"name": "r²SCAN", "program": "The DFT code and BoltzTraP2 26.3.1", "known_error": "In our tests on 28 metals, its plasma frequencies missed the measured ones by 13% in the median and were mostly too high, most of all in the magnets Fe and FeSn, at 1.7 and 2.6 times the measured."}, "notes": ["BoltzTraP2 interpolated the bands from 1560 irreducible k-points. The sums over the Fermi surface are at 300 K, without spin–orbit coupling. The plasma frequency is Drude's, unscreened. All electrons are taken to have one mean free path λ, which isn't calculated. Correlations that make electrons heavier are left out."], "values": {"plasma_frequency_eV": 2.99, "rms_fermi_velocity_1e5_m_per_s": 5.16, "resistivity_times_mean_free_path_1e-16_ohm_m2": 32.4, "lowest_plasma_frequency_eV": 1.1, "highest_plasma_frequency_eV": 3.58, "resistivity_times_mean_free_path_along_best_axis_1e-16_ohm_m2": 23.3, "resistivity_times_mean_free_path_along_worst_axis_1e-16_ohm_m2": 147}, "structure": {"cell": {"a": 4.447, "c": 10.515}, "sites": [["Sr", "2g", 0, 0.5, 0.2669], ["Sc", "1a", 0, 0, 0], ["Pt", "1b", 0.5, 0.5, 0], ["Pt", "2g", 0, 0.5, 0.6106], ["As", "1c", 0.5, 0.5, 0.5], ["As", "1d", 0, 0, 0.5], ["As", "2g", 0, 0.5, 0.8575]], "relaxed_in": "r²SCAN", "starting_structure": "a calculated one from the Alexandria database"}, "ground_state": {"method": "r²SCAN", "program": "dft", "energy_above_hull_meV_per_atom": 104, "magnetic_order": "none"}, "notes_on_the_results": {"notes": ["The plasma frequency is 3.58 eV in the ab plane and 1.10 along c, with a root mean square of 2.99. On their own k-mesh, these sums have 0.27 states per eV and atom at the Fermi level.", "The resistivity times λ is 23.3 × 10⁻¹⁶ Ω m² in the ab plane and 147 along c, with a harmonic mean of 32.4."]}, "run_times": {"this_property": ["r²SCAN single point with band energies (10 atoms, 256 k-points, bands at 50 k-points): 49 s on 4 vCPUs (Intel Xeon).", "r²SCAN single point with band energies, 8 runs (10 atoms, 256 k-points): from 13 s (bands at 105 k-points) to 75 s (bands at 1,560 k-points) on 16 vCPUs, summing to 5.1 min.", "BoltzTraP2, band interpolation and Boltzmann transport, 5 runs (10 atoms, 5 bands): from 6 s (50 irreducible k-points) to 29 s (1,560 irreducible k-points) on 4 vCPUs (AMD EPYC), summing to 56 s.", "Together these used 89 vCPU-minutes."]}}